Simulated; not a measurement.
{"formula": "YMg3Au4", "space_group": "P4/mmm", "property": "Bader charges", "method": {"name": "r²SCAN, with Bader's analysis of the density", "program": "our DFT code", "known_error": "In our tests on over 100 crystals, our DFT code's and VASP's mean charges of an element differed by 0.01 e in the median, and by about 0.3 e at most, in perchlorates, where our DFT code's match a calculation with all the electrons."}, "notes": ["Sites are numbered by element in the order of the structure's list, and are given only where an element's atoms differ by 0.05 e or more.", "A Bader charge is not an oxidation state: in a salt it's usually smaller, and in an alloy it also counts how the atoms share the space.", "Our own script averages the atoms' charges, and gives any maximum of the density on a bond between two like atoms of a non-metal or metalloid to those atoms.", "Electrons between the atoms, as in an electride, count as an atom's unless the density has a maximum there.", "The values leave out spin–orbit coupling."], "structure": {"cell": {"a": 4.731, "c": 6.835}, "sites": [["Y", "1a", 0, 0, 0], ["Mg", "1b", 0, 0, 0.5], ["Mg", "1c", 0.5, 0.5, 0], ["Mg", "1d", 0.5, 0.5, 0.5], ["Au", "4i", 0, 0.5, 0.2682]], "relaxed_in": "r²SCAN", "starting_structure": "a calculated one from the Alexandria database"}, "values": {"mean_charges_e": {"Y": 1.78, "Mg": 1.6, "Au": -1.64}, "charges_of_unlike_sites_e": {"Mg1": 1.6, "Mg2": 1.57, "Mg3": 1.63}, "mean_basin_volumes_Å3": {"Y": 14.4, "Mg": 6.1, "Au": 30.1}}, "ground_state": {"method": "r²SCAN", "program": "our DFT code", "energy_above_hull_meV_per_atom": 35, "magnetic_order": "none"}, "run_times": {"this_property": ["Our DFT code, r²SCAN single point with Bader charges (8 atoms, 576 k-points): 20 s on 4 vCPUs (AMD EPYC)."]}}